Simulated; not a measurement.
{"formula": "Ca2GaTaO6", "space_group": "C2/m", "property": "effective masses", "method": {"name": "r²SCAN without spin–orbit coupling or phonons, as the bare bands' conductivity masses, averaged over each edge's carriers at 300 K", "program": "The DFT code and BoltzTraP2 26.3.1", "known_error": "In our tests against HSE06 with spin–orbit coupling, r²SCAN's mean masses were 8% off for the electrons of 12 semiconductors and 13% off for the holes of nine, which were mostly too light."}, "notes": ["A carrier's mass is the harmonic mean over directions.", "The distance to the next band is the least at one k-point, among the states within 0.1 eV of the edge.", "Coordinates of k are in the reciprocal axes of the conventional cell.", "The remaining notes are on the crystal's structure and ground state.", "In a wide-gap oxide of Ti, V, Nb, Ta, Mo or W, the gap in r²SCAN is typically 0 to 15% below the measured edge of absorption, by our tests."], "values": {"electron_mass_mₑ": 0.89, "electron_masses_by_direction_mₑ": {"at 10° from a": 0.79, "along b": 0.94, "at 10° from the normal to the ab plane": 0.96}, "electron_density_of_states_mass_mₑ": 0.85, "effective_density_of_conduction_states_at_300_K_per_cm3": 2e+19, "conduction_bottom_at": "zone-boundary point k = (1, 0, 0)", "distance_to_the_next_conduction_band_eV": 0.28, "hole_mass_mₑ": 1.9, "hole_masses_by_direction_mₑ": {"along b": 1.3, "along c": 1.4, "normal to the bc plane": 16}, "hole_density_of_states_mass_mₑ": 3.2, "effective_density_of_valence_states_at_300_K_per_cm3": 1.5e+20, "valence_top_at": "zone-boundary point k = (1, 0, 0)", "distance_to_the_next_valence_band_eV": 0.14}, "structure": {"cell": {"a": 9.424, "b": 5.478, "c": 5.473, "beta": 125.26}, "sites": [["Ca", "4i", 0.251, 0, 0.7656], ["Ga", "2a", 0, 0, 0], ["Ta", "2d", 0, 0.5, 0.5], ["O", "4i", 0.2507, 0, 0.341], ["O", "8j", 0.049, 0.2492, 0.7993]], "relaxed_in": "r²SCAN", "starting_structure": "a calculated one, made by putting other elements into a structure from the Materials Project or the Crystallography Open Database and relaxing it with the learned potential PET-OMat"}, "ground_state": {"method": "r²SCAN", "program": "dft", "energy_above_hull_meV_per_atom": 15, "magnetic_order": "none"}, "notes_on_the_results": {"notes": ["The remaining notes are on the crystal's structure and ground state.", "The crystal lies 15 meV per atom above another structure of this formula, one from our own calculations in space group P2_1/c."]}, "run_times": {"this_property": ["r²SCAN single point with band energies (10 atoms, 72 k-points, bands at 121 k-points): 11 s on 4 vCPUs (AMD EPYC).", "r²SCAN single point with band energies, 4 runs (10 atoms, 72 k-points): from 7 s to 8 s (both of those: bands at 320 k-points) on 16 vCPUs (AMD EPYC), summing to 31 s.", "BoltzTraP2, band interpolation and Boltzmann transport (10 atoms, 7 bands, 631 irreducible k-points): 15 s on 4 vCPUs (AMD EPYC).", "Together these used 10 vCPU-minutes."]}}